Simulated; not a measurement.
{"subject": "Diffusion of one Al adatom on Fe(100)", "series": ["Adatoms on Fe(100), in which the adatom changes", "Al adatoms on metals' bcc (100) faces, in which the substrate's metal changes"], "method": {"RPBE": "Plane-wave PAW in the DFT code, with a cutoff of 420 eV (the middle of a smooth one), 3 × 3 k-points centred on Γ, Gaussian smearing of 0.15 eV extrapolated to zero, and a dipole correction. Spin is collinear, with a free moment. Each site and saddle is converged to 0.03 eV/Å on DFT's own forces, and each saddle's DFT curvature along its path is negative or nearly zero, unless a doubt says otherwise. Forces had an SCF tolerance of 1e-6 eV an atom, which is looser than the default. Each energy had the default, and the program's search for lower electronic states. In a magnetic slab that search keeps the order of the slab's moments.", "r²SCAN+rVV10": "Converged in the same way at its own lattice constant (-0.2%), with a cutoff of 510 eV. Its points began at RPBE's, and it had no search of its own for other sites or paths.", "search": "The learned potential PET-OMat-S v1.0.0, corrected to this case's 18 RPBE points, proposed the structures. From 5 unlike places it found 1 site and traced 1 path between sites, and 2 exchanges with one surface atom, of which DFT followed the lowest if it came within about 0.6 eV of the hops. Every energy here is DFT's, but which sites a saddle joins, and the stability of each point in other directions, rest on that corrected potential.", "left_out": "The energies have no zero-point or thermal part, and no spin–orbit coupling. The cell is neutral, and the surface has no defects but those named."}, "known_errors": ["Against 87 measured barriers on flat faces, mostly of metals, r²SCAN+rVV10's median error is 26% (0.08 eV), more often too high than too low, which misses our mark of 20%. Between cases that share an adatom or a substrate and differ by over 0.1 eV, it has the right order in 169 of 186 pairs, with a mean error of 47% of the mean difference. The measurements have errors too, and those of different laboratories sometimes differ severalfold. On the 67 that all three have, the median errors are 25% in r²SCAN+rVV10, 26% in PBEsol and 19% in RPBE.", "Against 26 measured adsorption energies of metal atoms, nearly all on metals, r²SCAN+rVV10's median error is 26% (0.53 eV; always guessing the measured median gives 15%), and it binds too strongly in 21. That misses our mark of 10%.", "A harder search from other starts, begun on another potential, was made for 24 random cases of this sort. It changed none of 31 barriers by over 0.03 eV, and 2 more had a value in only one of the searches. Rearranged structures are only met by chance, and it met one over 0.1 eV below the usual search's lowest in 1 of those cases. In one its lowest site was 1.6 eV (20%) higher.", "In 15 random cases on flat metals, two more layers with a finer k-mesh and more vacuum changed barriers by a mean of 0.01 eV (2% of their mean size) and at most 0.03 eV, and adsorption energies by a mean of 0.04 eV (1% or less of their mean size) and at most 0.14 eV. In 1 case the larger cell gave no barrier. In one more the two cells' lowest sites were unlike structures, 2.8 eV apart.", "In 11 random cases on flat metals, a wider cell changed barriers by a mean of 0.01 eV (3% of their mean size) and at most 0.07 eV, and adsorption energies by a mean of 0.04 eV (1% of their mean size) and at most 0.11 eV. In one more the two cells' lowest sites were unlike structures, 1.1 eV apart."], "meanings": "An adsorption energy is from the clean slab and the free atom, and is negative where the atom binds. A barrier for hopping is the highest saddle on the lowest route that was found from the adatom's lowest site to a copy of it, less that site's energy. A structure counts as rearranged, and not as a site, if an atom of the slab has left its place, or if the adatom lies over 2 Å below where it would touch the slab from above (by covalent radii). In an exchange the adatom takes a surface atom's place, and that atom becomes the adatom. Its barrier also counts from the lowest site.", "energies_eV": {"barrier for hopping, in the easiest direction": {"RPBE": 0.714, "r²SCAN+rVV10": 0.931}, "barrier for exchange with a surface atom": {"RPBE": 0.572, "r²SCAN+rVV10": 0.989}, "adsorption energy": {"RPBE": -3.48, "r²SCAN+rVV10": -4.001}}, "rates_per_second": {"about": "At 25, 100, 250 and 400 °C, for crossing one copy of that saddle from the site that its barrier counts from, by transition-state theory with no tunnelling or recrossing. Every method takes RPBE's prefactors, which treat the adatom alone, on a held slab, as a quantum harmonic oscillator. The prefactors haven't been checked against measurements, and an error of 0.1 eV in a barrier changes a rate 49-fold at 25 °C and 5.6-fold at 400 °C.", "hopping, in the easiest direction": {"prefactor": "5.8e12, 5.7e12, 5.7e12, 5.6e12 (from vibrations of 6.6, 6.6 and 7.0 THz at the site, and 6.3 and 8.5 THz across the saddle)", "RPBE": "4.9e0, 1.3e3, 7.5e5, 2.5e7", "r²SCAN+rVV10": "1.1e-3, 1.5e0, 6.1e3, 6.0e5"}, "exchange with a surface atom": {"prefactor": "5.8e12, 5.7e12, 5.7e12, 5.6e12 (assumed to be that for hopping in the easiest direction, so these rates may be tenfold off or more)", "RPBE": "1.2e3, 1.1e5, 1.7e7, 2.9e8", "r²SCAN+rVV10": "1.1e-4, 2.5e-1, 1.7e3, 2.2e5"}}, "routes_in_RPBE": {"barrier for hopping, in the easiest direction": "Routes of this height span the whole plane. On the corrected potential one of them has 1 move, of 2.9 Å, and advances by (2.9, 0.0) Å.", "barrier for exchange with a surface atom": "On the corrected potential the Fe atom that is pushed out ends 4.1 Å from where the adatom was."}, "sites_and_saddles_in_RPBE": {"lowest site": {"place": "a fourfold hollow", "nearest_neighbours_A": "4 Fe at 2.50, 1 Fe at 2.70", "height_over_the_clean_slab's_outermost_atom_A": 1.31, "most_displaced_atom_of_the_slab": "Fe, by 0.11 Å", "adatom's_Bader_charge_e": 0.63, "adatom's_Hirshfeld_moment_muB_along_the_top_layer's": -0.27, "change_in_the_work_function_eV": 0.17, "atoms_around_the_adatom_A": "Al 0.00 0.00 0.00; Fe 1.51 1.51 -1.31; Fe 1.51 -1.51 -1.31; Fe -1.51 -1.51 -1.31; Fe -1.51 1.51 -1.31; Fe 0.00 0.00 -2.70; Fe 0.00 -2.87 -2.73; Fe 0.00 2.87 -2.73; Fe 2.87 0.00 -2.73; Fe -2.87 0.00 -2.73"}, "saddle of the hop": {"energy_over_the_lowest_site_eV": 0.714, "place": "a bridge", "nearest_neighbours_A": "2 Fe at 2.35", "height_over_the_clean_slab's_outermost_atom_A": 1.33, "most_displaced_atom_of_the_slab": "Fe, by 0.46 Å", "adatom's_Bader_charge_e": 0.72, "adatom's_Hirshfeld_moment_muB_along_the_top_layer's": -0.16, "change_in_the_work_function_eV": 0.16, "adatom's_rough_share_of_the_motion_along_the_path": 0.94, "atoms_around_the_adatom_A": "Al 0.00 0.00 0.00; Fe 0.00 1.89 -1.39; Fe 0.00 -1.89 -1.39; Fe 1.35 0.00 -2.66; Fe -1.35 0.00 -2.66; Fe -2.68 1.47 -1.27; Fe 2.68 1.47 -1.27; Fe -2.69 -1.47 -1.27; Fe 2.69 -1.47 -1.27"}, "saddle of the exchange": {"energy_over_the_lowest_site_eV": 0.572, "nearest_neighbours_A": "1 Fe at 2.48, 2 Fe at 2.49, 1 Fe at 2.51, 1 Fe at 2.69", "height_over_the_clean_slab's_outermost_atom_A": 0.93, "most_displaced_atom_of_the_slab": "Fe, by 1.30 Å, with its neighbours 1 Fe at 2.33, 2 Fe at 2.41, 1 Al at 2.48, 1 Fe at 2.73 Å", "adatom's_Bader_charge_e": 0.73, "adatom's_Hirshfeld_moment_muB_along_the_top_layer's": -0.15, "change_in_the_work_function_eV": 0.2, "adatom's_rough_share_of_the_motion_along_the_path": 0.31, "atoms_around_the_adatom_A": "Al 0.00 0.00 0.00; Fe -1.74 -1.74 -0.31; Fe 2.11 -0.96 -0.92; Fe -0.96 2.11 -0.92; Fe 0.49 0.49 -2.41; Fe 1.79 1.79 -0.89; Fe 0.43 -2.29 -2.23; Fe -2.29 0.43 -2.23; Fe -0.93 -0.93 -3.86; Fe -0.92 -3.93 -0.89; Fe -3.94 -0.92 -0.89; Fe 0.51 3.36 -2.38; Fe 3.36 0.51 -2.38; Fe -2.38 -2.38 -2.46"}, "end of the exchange": {"nearest_neighbours_A": "1 Fe at 2.50, 1 Fe at 2.52, 2 Fe at 2.57, 1 Fe at 2.58, 2 Fe at 2.82, 2 Fe at 2.84", "height_over_the_clean_slab's_outermost_atom_A": 0.12, "most_displaced_atom_of_the_slab": "Fe, by 2.54 Å, with its neighbours 1 Fe at 2.37, 2 Fe at 2.39, 1 Al at 2.50, 1 Fe at 2.83 Å", "place": "in the place of the atom that it pushed out", "adatom's_Bader_charge_e": 1.01, "adatom's_Hirshfeld_moment_muB_along_the_top_layer's": -0.11, "change_in_the_work_function_eV": -0.01, "atoms_around_the_adatom_A": "Al 0.00 0.00 0.00; Fe -1.52 -1.52 1.27; Fe 1.41 1.41 -1.53; Fe 1.42 -1.46 -1.56; Fe -1.46 1.42 -1.56; Fe -1.46 -1.46 -1.56; Fe -0.05 2.81 -0.14; Fe 2.81 -0.05 -0.14; Fe -0.06 -2.84 -0.08; Fe -2.84 -0.06 -0.08; Fe -0.02 -0.02 -3.01; Fe 2.84 2.84 -0.15; Fe 2.84 -2.88 -0.14; Fe -2.88 2.84 -0.14; Fe -2.89 -2.89 -0.09; Fe 2.84 -0.02 -3.02; Fe -0.02 2.84 -3.02; Fe -0.02 -2.88 -3.03; Fe -2.88 -0.02 -3.03"}}, "clean_surface": {"work_function_eV": {"RPBE": 3.71, "r²SCAN+rVV10": 3.82}, "top_layer's_d_band_centre_from_the_Fermi_level_eV": {"RPBE": {"Fe": -1.15}}, "largest_Hirshfeld_moment_of_an_atom_muB": {"RPBE": 3.12, "r²SCAN+rVV10": 3.29}}, "free_atom": {"moment_muB": {"RPBE": 1.0, "r²SCAN+rVV10": 1.0}}, "run_times": ["r²SCAN+rVV10 relaxation of a bulk metal in the DFT code (1 atoms): 10 s on 8 vCPUs (AMD EPYC).", "r²SCAN+rVV10 relaxation of a clean slab (96 atoms): 678 s on 16 vCPUs (AMD EPYC).", "RPBE relaxation of a bulk metal in the DFT code (1 atoms): 7 s on 8 vCPUs (AMD EPYC).", "RPBE relaxation of a clean slab, 2 runs (96 atoms): 72 to 321 s each on 16 vCPUs (AMD EPYC).", "search for sites and paths on the learned potential PET-OMat-S v1.0.0 (97 atoms): 144 s on 8 vCPUs (AMD EPYC).", "RPBE single points that steer the search in the DFT code, 4 runs (97 atoms): 13 to 17 s each on one H100.", "search for sites and paths on the learned potential PET-OMat-S v1.0.0, corrected to the DFT points so far, 2 runs (97 atoms): 146 to 168 s each on 8 vCPUs (Intel Xeon).", "RPBE points that settle a minimum, and its search for lower states, in the DFT code, 2 runs (97 atoms): 37 to 39 s each on one H100.", "RPBE points that settle a saddle, and its search for lower states, in the DFT code, 2 runs (97 atoms): 45 to 49 s each on one H100.", "RPBE single point of a clean slab, with the search for lower states, in the DFT code (96 atoms): 370 s on 16 vCPUs (AMD EPYC).", "RPBE states of a free atom in the DFT code (1 atoms): 41 s on 8 vCPUs (AMD EPYC).", "RPBE single points for the adatom's vibrations in the DFT code, 2 runs (97 atoms): 34 to 40 s each on one H100.", "r²SCAN+rVV10 single point of a clean slab, with the search for lower states, in the DFT code (96 atoms): 722 s on 16 vCPUs (AMD EPYC).", "r²SCAN+rVV10 states of a free atom in the DFT code (1 atoms): 249 s on 8 vCPUs (AMD EPYC).", "r²SCAN+rVV10 points that settle a minimum, and its search for lower states, in the DFT code (97 atoms): 46 s on one H100.", "r²SCAN+rVV10 points that settle a saddle, and its search for lower states, in the DFT code, 2 runs (97 atoms): 67 to 89 s each on one H100."]}